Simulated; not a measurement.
{"formula": "Y5Zn2Te", "space_group": "I4/mcm", "property": "magnetic moments under pressure", "method": {"name": "r²SCAN, from cells of slightly less and more volume with the shape and atoms relaxed, at 0 K", "program": "dft", "known_error": "In our tests of r²SCAN on three strongly magnetic metals, the net moment's fall with pressure was within 12% of the measured one in two of them, but three times too small in YFe₂, and in 29 crystals whose d ln m/d ln V was 1 or more, another meta-GGA found no magnetic order in half, and typically differed by a factor of two in the rest."}, "notes": ["The values leave out spin–orbit coupling."], "caution": "The crystal's structure or ground state is in some doubt; see the notes after the results.", "values": {"log_moment_slope_with_log_volume": 1.47, "hydrostatic_bulk_modulus_GPa": 56.1}, "structure": {"cell": {"a": 8.165, "c": 12.657}, "sites": [["Y", "4c", 0, 0, 0], ["Y", "16l", 0.154, 0.654, 0.1414], ["Zn", "8h", 0.359, 0.859, 0], ["Te", "4a", 0, 0, 0.25]], "relaxed_in": "r²SCAN", "starting_structure": "a calculated one from the Alexandria database"}, "ground_state": {"method": "r²SCAN", "program": "dft", "energy_above_hull_meV_per_atom": 21, "magnetic_order": "ferromagnetic", "kind_of_order_is_decided_in_this_method": false}, "notes_on_the_results": {"notes": ["With 2% less and more volume (steps of 0.02 in ln V), and the shape and atoms relaxed, in the same magnetic order, the pressure changes by +1.16 and −1.08 GPa, which is a bulk modulus of 56.1 GPa. Each 1% of volume changes a by 0.33% and c by 0.33%.", "The integral of the spin density's size, which is 0.20 μB per atom, changes by −3.50% when squeezed and by +2.39% when stretched, so d ln m/d ln V is 1.47. The net moment changes by −0.040 and +0.021 μB per formula unit.", "The remaining notes are on the crystal's structure and ground state.", "The magnetic order is undecided, since the lowest states are too close to rank with confidence. DFT often gives a metal weak moments that the real one lacks, so this one's may not be real."]}, "run_times": {"this_property": ["r²SCAN relaxation in a fixed cell, 5 runs (16 atoms, 200 k-points, spin-polarised): from 34 s (2 steps) to 47 s (3 steps) on 16 vCPUs (AMD EPYC), summing to 3.4 min."]}}